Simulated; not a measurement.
{"formula": "Y2Ti2O7", "space_group": "Fd-3m", "property": "orbital make-up of the electronic states", "method": {"name": "r²SCAN, with Löwdin's projections of the states", "program": "our DFT code", "known_error": "In our tests on 61 crystals, our DFT code and VASP agreed within 0.05 eV on a centre and 1 point on a share nine times in ten, but another choice of orbitals often changes a share by 10 to 60% of itself, and typically moves a centre by 0.1 eV, or by 0.3 for an early metal's d and 0.7 for a metal's p."}, "notes": ["Our DFT code projects the states on free atoms' orbitals, made orthogonal by Löwdin's method, and our own script averages over energy, so counts and shares are approximate.", "A shell's centre is the mean energy of the middle 80% of its filled states, over all its element's atoms, and its marks are the means around their 10% and 90% points. Its count includes its share of the bonds, so a formally empty shell has one too.", "What a shell has below the lowest energy that is counted, as in the 2s bands of N, O and F, is left out, so its count can be short.", "Energies are from the valence-band top, and states are counted down to −12 eV. A shell may have gaps between its marks, so its centre is a mean and needn't be a level. Weight in a distant band can pull a mark far out, and the centre too.", "The shares of the highest filled and the lowest empty state are means over any states that are degenerate with them. Those within 0.3 eV can differ, since a flatter band nearby can outweigh that state.", "The rest of the states lies in shells that aren't named, such as most elements' outer s, or in no orbital, as between the atoms. Most metals' empty p shells aren't projected on, so their neighbours' counts and shares take in part of that weight.", "The d shell of Y is wide enough to take in part of the neighbours' states, so its weight in the filled states can be too high.", "The remaining notes are on the crystal's structure and ground state.", "A real form can lie above another if it is made at high pressure or temperature. DFT can also misrank two forms, as r²SCAN puts rutile above anatase, and hcp Co above bcc.", "In a wide-gap oxide of Ti, V, Nb, Ta, Mo or W, the gap in r²SCAN is typically 0 to 15% below the measured edge of absorption, by our tests."], "values": {"filled_shells": {"Y 4d": {"electrons_per_atom": 1.1, "centre_eV": -2.95, "lower_mark_eV": -4.1, "upper_mark_eV": -1.1}, "Ti 3d": {"electrons_per_atom": 1.9, "centre_eV": -3.18, "lower_mark_eV": -4.2, "upper_mark_eV": -1.3}, "O 2p": {"electrons_per_atom": 4.9, "centre_eV": -2.24, "lower_mark_eV": -4.0, "upper_mark_eV": -0.6}}, "shares_within_0.3_eV_of_the_valence_band_top_percent": {"O 2p": 96, "Y 4d": 1, "Ti 3d": 1, "the rest": 2}, "shares_within_0.3_eV_of_the_conduction_band_bottom_percent": {"Ti 3d": 89, "O 2p": 7, "Y 4d": 2, "the rest": 2}, "shares_of_the_highest_filled_state_percent": {"O 2p": 97, "Y 4d": 2, "the rest": 1}, "shares_of_the_lowest_empty_state_percent": {"Ti 3d": 95, "O 2p": 2, "Y 4d": 2, "the rest": 1}}, "structure": {"origin_choice": 2, "cell": {"a": 10.095}, "sites": [["Y", "16c", 0, 0, 0], ["Ti", "16d", 0.5, 0.5, 0.5], ["O", "8a", 0.125, 0.125, 0.125], ["O", "48f", 0.4204, 0.125, 0.125]], "relaxed_in": "r²SCAN", "starting_structure": "a measured one from the Crystallography Open Database"}, "ground_state": {"method": "r²SCAN", "program": "our DFT code", "energy_above_hull_meV_per_atom": 9, "magnetic_order": "none"}, "notes_on_the_results": {"notes": ["The remaining notes are on the crystal's structure and ground state.", "The crystal lies 9 meV per atom above another structure of this formula, one built by analogy with a form of Nd₂Ti₂O₇, in space group P2_1."]}, "run_times": {"this_property": ["Our DFT code, r²SCAN single point with density of states (22 atoms, 5×5×5 k-mesh, 10×10×10 k-mesh for the density of states): 19 s on 16 vCPUs (Intel Xeon)."]}}